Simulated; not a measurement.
{"formula": "CuS2O7", "space_group": "P-1", "property": "orbital make-up of the electronic states", "method": {"name": "r²SCAN+U (U = 3 eV on Cu), with Löwdin's projections of the states", "program": "our DFT code", "known_error": "In our tests on eleven compounds of Cr to Ni, VASP's U, which acts on other orbitals than our DFT code's, gave the d states 1 to 9 points more of the valence edge, in one made the lowest empty state another band's, and moved the d states' centre up by up to 0.4 eV and the anion's p down by up to 0.6 in the five where those were compared, while another choice of orbitals often changes a share by 10 to 60% of itself."}, "notes": ["Our DFT code projects the states on free atoms' orbitals, made orthogonal by Löwdin's method, and our own script averages over energy, so counts and shares are approximate.", "A shell's centre is the mean energy of the middle 80% of its filled states, over all its element's atoms, and its marks are the means around their 10% and 90% points. Its count includes its share of the bonds, so a formally empty shell has one too.", "Energies are from the valence-band top, and states are counted down to −12 eV. A shell may have gaps between its marks, so its centre is a mean and needn't be a level. Weight in a distant band can pull a mark far out, and the centre too.", "The U lowers the filled states of the shell that it acts on and raises the empty ones, so these figures depend on its size.", "The shares of the highest filled and the lowest empty state are means over any states that are degenerate with them. Those within 0.3 eV can differ, since a flatter band nearby can outweigh that state.", "The rest of the states lies in shells that aren't named, such as most elements' outer s, or in no orbital, as between the atoms. Most metals' empty p shells aren't projected on, so their neighbours' counts and shares take in part of that weight.", "The remaining notes are on the crystal's structure and ground state.", "In our tests on ten oxides and oxychlorides of divalent Cu, the gap in r²SCAN with a U missed measured ones by 0.4 eV on average, and was from 1.0 too narrow to 0.4 too wide.", "r²SCAN+U can choose the wrong magnetic order, or give one to a crystal that really has none."], "caution": "Some of these results are doubtful; see the notes after them.", "values": {"filled_shells": {"Cu 3d": {"electrons_per_atom": 9.1, "centre_eV": -2.95, "lower_mark_eV": -5.3, "upper_mark_eV": -1.0}, "S 3p": {"electrons_per_atom": 1.3, "centre_eV": -6.46, "lower_mark_eV": -10.6, "upper_mark_eV": -2.8}, "O 2p": {"electrons_per_atom": 4.9, "centre_eV": -3.09, "lower_mark_eV": -7.4, "upper_mark_eV": -0.5}}, "shares_within_0.3_eV_of_the_valence_band_top_percent": {"O 2p": 83, "Cu 3d": 15, "the rest": 2}, "shares_within_0.3_eV_of_the_conduction_band_bottom_percent": {"Cu 3d": 74, "O 2p": 18, "S 3p": 1, "the rest": 6}, "shares_of_the_highest_filled_state_percent": {"O 2p": 89, "Cu 3d": 10, "the rest": 1}, "shares_of_the_lowest_empty_state_percent": {"Cu 3d": 74, "O 2p": 18, "S 3p": 1, "the rest": 6}}, "structure": {"cell": {"a": 5.021, "b": 6.792, "c": 8.188, "alpha": 88.44, "beta": 90.02, "gamma": 77.78}, "sites": [["Cu", "1a", 0, 0, 0], ["Cu", "1h", 0.5, 0.5, 0.5], ["S", "2i", 0.0433, 0.6339, 0.7404], ["S", "2i", 0.3723, 0.2469, 0.8142], ["O", "2i", 0.0804, 0.2036, 0.1556], ["O", "2i", 0.1466, 0.4678, 0.333], ["O", "2i", 0.1624, 0.1271, 0.8206], ["O", "2i", 0.2238, 0.4729, 0.871], ["O", "2i", 0.2446, 0.6913, 0.6296], ["O", "2i", 0.4145, 0.8069, 0.0668], ["O", "2i", 0.4542, 0.2683, 0.6454]], "relaxed_in": "r²SCAN+U (U = 3 eV on Cu)", "starting_structure": "a guess, made by putting other elements into another crystal's structure, and relaxing or resizing it with learned potentials"}, "ground_state": {"method": "r²SCAN+U", "program": "our DFT code", "energy_above_hull_meV_per_atom": 0, "magnetic_order": "antiferromagnetic"}, "notes_on_the_results": {"notes": ["What a shell has below the lowest energy that is counted, as in the 2s bands of N, O and F, is left out, so its count can be short. That limit may run through a band here, so the marks and centres of S 3p may depend on it.", "The remaining notes are on the crystal's structure and ground state.", "The electrons with a U may settle in several states, and this is the lowest that a search found in this cell."]}, "run_times": {"this_property": ["Our DFT code, r²SCAN+U single point with density of states (40 atoms, 45 k-points, 432-point k-mesh for the density of states, spin-polarised): 3.2 min on 16 vCPUs (AMD EPYC)."]}}